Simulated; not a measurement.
{"formula": "C22H24CuN14O6", "space_group": "P-1", "property": "Bader charges", "method": {"name": "r²SCAN+rVV10, with Bader's analysis of the density", "program": "our DFT code", "known_error": "In our tests on over 100 crystals, our DFT code's and VASP's mean charges of an element differed by 0.01 e in the median, and by about 0.3 e at most, in perchlorates, where our DFT code's match a calculation with all the electrons."}, "notes": ["Sites are numbered by element in the order of the structure's list, and are given only where an element's atoms differ by 0.05 e or more.", "A Bader charge is not an oxidation state: in a salt it's usually smaller, and in an alloy it also counts how the atoms share the space.", "Our own script averages the atoms' charges, and gives any maximum of the density on a bond between two like atoms of a non-metal or metalloid to those atoms.", "The remaining notes are on the crystal's structure and ground state.", "r²SCAN binds monovalent Cu in oxides too weakly against divalent Cu and the metal, by about 0.1 eV for each Cu atom in our test against measurement. So it makes Cu₂O unstable against CuO and Cu, though the real one is stable.", "Without a U, the gap in r²SCAN+rVV10 of a compound with moments on an open d shell can be several times too narrow.", "r²SCAN+rVV10 can choose the wrong magnetic order, or give one to a crystal that really has none."], "caution": "The crystal's structure or ground state is in some doubt; see the notes after the results.", "values": {"mean_charges_e": {"Cu": 1.17, "C": 0.72, "O": -1.25, "N": -1.03, "H": 0.21}, "charges_of_unlike_sites_e": {"C1": 1.08, "C2": 1.06, "C3": 1.65, "C4": -0.04, "C5": 1.05, "C6": 1.05, "C7": 0.98, "C8": 1.02, "C9": 0.02, "C10": 0.03, "C11": -0.01, "O1": -1.23, "O2": -1.28, "O3": -1.24, "N1": -1.3, "N2": -0.95, "N3": -0.73, "N4": -1.25, "N5": -1.31, "N6": -0.94, "N7": -0.73, "H1": 0.06, "H2": 0.23, "H3": 0.19, "H4": 0.2, "H5": 0.12, "H6": 0.07, "H7": 0.59, "H8": 0.13, "H9": 0.06, "H10": 0.12, "H11": 0.09, "H12": 0.62}, "mean_basin_volumes_Å3": {"Cu": 11.9, "C": 8.6, "O": 17.3, "N": 13.6, "H": 5.3}}, "structure": {"cell": {"a": 6.535, "b": 9.108, "c": 10.895, "alpha": 92.36, "beta": 100.63, "gamma": 96.59}, "sites": [["Cu", "1a", 0, 0, 0], ["C", "2i", 0.1649, 0.2867, 0.9172], ["C", "2i", 0.165, 0.309, 0.1127], ["C", "2i", 0.1918, 0.9753, 0.2389], ["C", "2i", 0.2384, 0.0047, 0.3785], ["C", "2i", 0.2422, 0.4292, 0.5166], ["C", "2i", 0.2526, 0.5794, 0.3754], ["C", "2i", 0.2725, 0.5483, 0.8882], ["C", "2i", 0.2896, 0.6174, 0.6939], ["C", "2i", 0.3284, 0.6909, 0.9426], ["C", "2i", 0.3458, 0.7657, 0.7346], ["C", "2i", 0.3652, 0.8008, 0.8618], ["O", "2i", 0.0156, 0.0123, 0.1818], ["O", "2i", 0.3165, 0.9215, 0.1813], ["O", "2i", 0.2925, 0.1238, 0.6857], ["N", "2i", 0.126, 0.2083, 0.0121], ["N", "2i", 0.2238, 0.4278, 0.9601], ["N", "2i", 0.2246, 0.4441, 0.0846], ["N", "2i", 0.2327, 0.4317, 0.3948], ["N", "2i", 0.2531, 0.5101, 0.7681], ["N", "2i", 0.2667, 0.5701, 0.5673], ["N", "2i", 0.2744, 0.6676, 0.477], ["H", "2i", 0.1045, 0.9623, 0.419], ["H", "2i", 0.1608, 0.2475, 0.8218], ["H", "2i", 0.1482, 0.2836, 0.2064], ["H", "2i", 0.2355, 0.3331, 0.5715], ["H", "2i", 0.2526, 0.6216, 0.2841], ["H", "2i", 0.2663, 0.1245, 0.4001], ["H", "2i", 0.2011, 0.0534, 0.7217], ["H", "2i", 0.3382, 0.7157, 0.0416], ["H", "2i", 0.3748, 0.9541, 0.4208], ["H", "2i", 0.3713, 0.8484, 0.6689], ["H", "2i", 0.4107, 0.9147, 0.8981], ["H", "2i", 0.4342, 0.1137, 0.7304]], "relaxed_in": "r²SCAN+rVV10", "starting_structure": "a measured one from the Crystallography Open Database"}, "ground_state": {"method": "r²SCAN+rVV10", "program": "our DFT code", "energy_above_hull_meV_per_atom": 224, "magnetic_order": "ferromagnetic", "kind_of_order_is_decided_in_this_method": false}, "notes_on_the_results": {"notes": ["The remaining notes are on the crystal's structure and ground state.", "Its volume ends 6% smaller than in the measured structure from which it began. The calculation leaves out thermal and zero-point expansion.", "The magnetic order is undecided, since the lowest states are too close to rank with confidence."]}, "run_times": {"this_property": ["Our DFT code, r²SCAN+rVV10 single point with Bader charges (67 atoms, 72 k-points, spin-polarised): 67 s on 16 vCPUs (AMD EPYC)."]}}